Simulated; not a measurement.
{"formula": "LiNbO3", "space_group": "R3c", "property": "the elastic constants, and the bulk, shear and Young's moduli", "method": {"name": "small strains, starting from the crystal as relaxed in BEEF-vdW", "program": "VASP 6.6.1", "run_in": "BEEF-vdW", "as_run": ["VASP strained the relaxed crystal, in BEEF-vdW."], "in_general": "The cell is strained slightly along each independent direction, its atoms are relaxed, and the elastic constants are read from the stresses, in the ground state's own method and magnetic order. The moduli are Hill's means for a dense polycrystal at 0 K. They say how a perfect crystal gives at first, and nothing of when it yields or breaks. Our DFT code, VASP or ABINIT gives the forces and stresses, and our own scripts fit the constants to them. Outside our DFT code they also relax the atoms, and they correct VASP's stress for its cutoff."}, "notes": ["VASP strained the relaxed crystal, in BEEF-vdW."], "values": {"bulk_modulus_in_GPa": 102, "shear_modulus_in_GPa": 51, "Young's_modulus_in_GPa": 130}, "structure": {"cell": {"a": 5.188, "c": 14.1}, "sites": [["Li", "6a", 0, 0, 0], ["Nb", "6a", 0, 0, 0.2195], ["O", "18b", 0.0437, 0.3412, 0.2807]], "relaxed_in": "BEEF-vdW", "starting_structure": "a measured one from the Crystallography Open Database"}, "notes_on_the_results": {"notes": ["Elastic constants in GPa (atoms relaxed under strains of about 1%, x along a and y in the plane of a and b): C₁₁ = 181, C₁₂ = 63.8, C₁₃ = 56.2, C₃₃ = 205, C₄₄ = 41.5, C₁₄ = 16.8.", "A polycrystal, by Hill's mean: bulk modulus 102 GPa, shear modulus 50.5 GPa, Young's modulus 130 GPa, Poisson's ratio 0.29."]}, "run_times": {"this_calculation": ["The learned potential PET-OMat, finite-difference Hessian to precondition DFT's relaxation, 5 runs (10 atoms): 8 to 12 s each on 4 vCPUs (Intel Xeon), summing to 52 s.", "VASP, BEEF-vdW relaxation in a fixed cell for the elastic constants, 5 runs (10 atoms, 196 k-points): from 72 s (2 steps) to 7.3 min (5 steps) on 16 vCPUs, summing to 24 min.", "Together these used 6.4 vCPU-hours."]}}